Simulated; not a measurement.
{"formula": "Pb2Mn2CrO9", "space_group": "P-1", "property": "band gap and magnetic moments under pressure", "method": {"name": "r²SCAN+U (U = 1.7 eV on Mn and 1 eV on Cr), from cells of slightly less and more volume with the shape and atoms relaxed, at 0 K", "program": "dft", "known_error": "In our tests of r²SCAN on nine mostly stiff crystals without moments, the gap's dE/d ln V was on average 1.0 eV from the measured one and its dE/dP 7 meV per GPa, though a soft crystal's error per GPa can be many times that, and those tests say nothing of a magnet's slopes."}, "notes": ["The slopes leave out spin–orbit coupling, which can change them.", "The remaining notes are on the crystal's structure and ground state.", "In our tests on oxides, the gap in r²SCAN with a U missed measured ones by 0.5 eV on average, and was about as often too wide as too narrow.", "r²SCAN+U can choose the wrong magnetic order, or give one to a crystal that really has none."], "caution": "Some of these results are doubtful; see the notes after them.", "structure": {"cell": {"a": 5.018, "b": 7.582, "c": 10.391, "alpha": 91.49, "beta": 98.96, "gamma": 109.28}, "sites": [["Pb", "2i", -0.0114, 0.1072, 0.3231], ["Pb", "2i", 0.4004, 0.4626, 0.7613], ["Mn", "2i", 0.0983, 0.6955, -0.0015], ["Mn", "2i", 0.3034, 0.1055, 0.0065], ["Cr", "2i", 0.3115, 0.7348, 0.4511], ["O", "2i", 0.0509, 0.8268, 0.4353], ["O", "2i", 0.0548, 0.9066, 0.0958], ["O", "2i", 0.0792, 0.4859, 0.8963], ["O", "2i", 0.1906, 0.5146, 0.3946], ["O", "2i", 0.2412, 0.2867, 0.1091], ["O", "2i", 0.3295, 0.8904, 0.9028], ["O", "2i", 0.4528, 0.1525, 0.6347], ["O", "2i", 0.4546, 0.7618, 0.6088], ["O", "2i", 0.4677, 0.7283, 0.0897]], "relaxed_in": "r²SCAN+U (U = 1.7 eV on Mn and 1 eV on Cr)", "starting_structure": "a measured one from the Crystallography Open Database"}, "values": {"gap_slope_with_pressure_meV_per_GPa": -17.8, "gap_slope_with_log_volume_eV": 1.03, "least_direct_gap_slope_with_log_volume_eV": 0.81, "log_moment_slope_with_log_volume": 0.16, "hydrostatic_bulk_modulus_GPa": 58.0}, "ground_state": {"method": "r²SCAN+U", "program": "dft", "energy_above_hull_meV_per_atom": 0, "band_gap_eV": 1.75, "band_gap_with_spin_orbit_eV": 1.71, "magnetic_order": "ferromagnetic", "kind_of_order_is_decided_in_this_method": false}, "notes_on_the_results": {"notes": ["With 2% less and more volume (steps of 0.02 in ln V), and the shape and atoms relaxed, in the same magnetic order, the pressure changes by +1.32 and −1.00 GPa, which is a bulk modulus of 58.0 GPa. Each 1% of volume changes a by 0.04%, b by 0.18% and c by 0.71%, and the angles too.", "The r²SCAN+U gap changes by −24 meV when squeezed and by +17 meV when stretched, so dE/d ln V is 1.03 eV and dE/dP is −17.8 meV per GPa.", "The least direct gap changes by −18 meV when squeezed and by +14 meV when stretched, so its dE/d ln V is 0.81 eV and its dE/dP is −13.9 meV per GPa.", "The integral of the spin density's size, which is 0.47 μB per atom, changes by −0.33% when squeezed and by +0.32% when stretched, so d ln m/d ln V is 0.16. The net moment doesn't change.", "A slope of under 1 eV in the volume is within the method's error, so even its sign is unsure.", "The remaining notes are on the crystal's structure and ground state.", "The magnetic order is undecided, since the lowest states are too close to rank with confidence.", "The gap depends on the order: in r²SCAN+U and on the same k-points, another state, with opposed spins and no net moment, has a gap that is 0.27 eV wider."]}, "run_times": {"this_property": ["r²SCAN+U relaxation in a fixed cell, 11 runs (28 atoms, 112 k-points, spin-polarised): from 57 s (1 step) to 3.9 min (5 steps) on 16 vCPUs, summing to 29 min.", "r²SCAN+U single point with band energies, 3 runs (28 atoms, 112 k-points, bands at 38 k-points, spin-polarised): 49 to 62 s each on 16 vCPUs (AMD EPYC), summing to 2.7 min.", "Together these used 8.5 vCPU-hours."]}}